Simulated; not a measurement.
{"formula": "EuCuSeF", "space_group": "P4/nmm", "property": "refractive index and optical absorption", "method": {"name": "r²SCAN by independent particles, moved to HSE06's gap, without excitons, local fields, phonons or spin–orbit coupling", "program": "dft", "known_error": "We have no test on magnets, and in our tests on 54 other crystals with direct gaps over 1.2 eV, it missed the refractive index measured below the gap by 3% on average."}, "notes": ["The onsets share the error of HSE06's gap. In our tests on three rock-salt chalcogenides of divalent europium, HSE06's gap was 1 to 1.5 eV narrower than the measured one, and we have no test on its other compounds.", "The remaining notes are on the crystal's structure and ground state.", "r²SCAN can make the volume of a compound of divalent Eu 5% too small.", "r²SCAN puts europium's filled 4f states too high, so the real gap may be much wider than r²SCAN's.", "r²SCAN can choose the wrong magnetic order, or give one to a crystal that really has none."], "caution": "Some of these results are doubtful; see the notes after them.", "structure": {"origin_choice": 2, "cell": {"a": 4.016, "c": 8.786}, "sites": [["Eu", "2c", 0.25, 0.25, 0.3337], ["Cu", "2a", 0.75, 0.25, 0], ["Se", "2c", 0.25, 0.25, 0.8285], ["F", "2b", 0.75, 0.25, 0.5]], "relaxed_in": "r²SCAN", "starting_structure": "a calculated one from the Materials Project"}, "values": {"refractive_index_at_long_wavelengths": 2.42, "electronic_permittivity": 5.87, "refractive_index_at_589_nm": 2.64, "refractive_index_at_589_nm_by_polarisation": {"across c": 2.71, "along c": 2.5}, "birefringence_at_long_wavelengths": 0.133, "birefringence_at_589_nm": 0.211, "abbe_number": null, "onset_of_direct_absorption_at_1_per_μm_eV": 2.26, "onset_above_band_gap_eV": 0.22, "onset_of_direct_absorption_at_10_per_μm_eV": 3.0, "direct_absorption_at_589_nm_per_μm": 0.79, "efficiency_of_an_ideal_solar_cell_0.5_μm_thick_by_direct_absorption_percent": 16.5}, "ground_state": {"method": "r²SCAN", "program": "dft", "energy_above_hull_meV_per_atom": 42, "magnetic_order": "ferromagnetic", "kind_of_order_is_decided_in_this_method": false}, "notes_on_the_results": {"notes": ["Every transition is moved up by 1.71 eV, which makes the least direct gap 2.04 eV, as in HSE06. That is also its band gap.", "The transition across r²SCAN's least direct gap, at Γ, is weak: its Kane energy 2|p|²/m is 0.14 eV, as a mean over polarisations (0.21 across c and 0.00 along c). That is summed over the 2 transitions within about 0.03 eV of the lowest. The first transition at that point whose mean Kane energy is 1 eV or more lies 1.38 eV higher.", "Some polarisation reaches 1 per μm at 2.09 eV, and at 2.81 eV all of them do, a spread of 0.73 eV. By axis, it is first reached at 2.09 eV across c and 2.81 eV along c.", "Up to 9 eV, the mean ε₂, smoothed, has peaks of 6.2 at 3.2 eV, 6.9 at 5.8 eV and 10 at 8.5 eV.", "Light of 589 nm lies above the direct gap, so the index there is the real part of a complex one, which we haven't tested and which can change fast with the wavelength. The mean index rises by 0.2078 from 656 to 486 nm, for an Abbe number of 7.9, which doesn't count, since the crystal absorbs at or near those wavelengths.", "Sunlight (AM1.5G) offers 13.8 mA/cm² above the band gap of 2.03 eV, of which a film 500 nm thick on a mirror, with no reflection at its front, absorbs 10.4. With only the radiative loss of a perfect absorber with that gap, a film's efficiency would be 16.5%. That is as uncertain as the absorption near the edge.", "The shift exceeds the gap that it corrects, so the strength of the absorption near the edge is uncertain. Where that absorption is strong, the index is uncertain too, even at long wavelengths. In a magnet one shift for all transitions is crude, and those within an ion's own shell, which colour many such crystals, are missing. r²SCAN misplaces the f levels of Eu, so the transitions from or to them are unreliable.", "The remaining notes are on the crystal's structure and ground state.", "Going by its formulas, the lowest mixture of competing phases holds more trivalent Eu than the crystal does. r²SCAN binds that ion too weakly, and so puts the crystal too low against that mixture.", "The magnetic order is undecided, since the lowest states are too close to rank with confidence.", "The gap depends on the order: in r²SCAN and on the same k-points, another state, with opposed spins and no net moment, has a gap that is 0.15 eV wider."]}, "run_times": {"this_property": ["HSE06 single point with band energies (8 atoms, 75 k-points, bands at 6 k-points, spin-polarised): 41 s on 16 vCPUs (AMD EPYC).", "r²SCAN single point with independent-particle optics, 2 runs (8 atoms, 392 k-points, spin-polarised): 67 s (1 k-point for the optics, 35 empty bands) and 8.1 min (53 empty bands) on 4 vCPUs (AMD EPYC).", "Together these used 48 vCPU-minutes."]}}